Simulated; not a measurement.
{"formula": "CrTiTaO6", "space_group": "P4_2nm", "property": "surface energy and band edges", "of": {"face": "(1 1 0)", "termination": "3 O, with Cr2Ti2Ta2O6 at 1.29 Å beneath it as cut"}, "method": {"name": "r²SCAN+U (U = 1 eV on Cr and 1.4 eV on Ti) on a slab, with HSE06 for the band edges that are marked so", "program": "dft", "known_error": "Magnets with a gap are untested, and on ten faces of other crystals ionisation energies were on average 0.8 eV too low in r²SCAN and 0.4 eV off in HSE06, and up to 1.7 and 1.1 too low. No slab in those tests had a U."}, "notes": ["The slab was started in the crystal's magnetic order, and no other was tried at the face.", "The band edges are the crystal's own, and leave out the face's states in the gap.", "The moments are sizes, for each element's outermost atoms, however deep those lie. Each is within a sphere whose radius is about 0.4 of its atom's shortest bond, so a change in that bond at the face changes the value by that alone.", "The cut breaks 3.4 Cr–O (2.00 Å), 3.4 Ta–O (2.00 Å) and 3.4 Ti–O (1.97 Å) bonds per nm², for the two new faces together.", "With a U, the d or f electrons at a face may have several states, and no other was sought.", "The slab is bare and stoichiometric. A learned potential (PET-OMat) chose its cut and starting positions, from which r²SCAN+U relaxed it, with its middle held. A reconstruction may have been missed.", "The values leave out spin–orbit coupling.", "The remaining notes are on the crystal's structure and ground state.", "In our tests on oxides, the gap in r²SCAN with a U missed measured ones by 0.5 eV on average, and was about as often too wide as too narrow.", "r²SCAN+U can choose the wrong magnetic order, or give one to a crystal that really has none."], "caution": "Some of these results are doubtful; see the notes after them.", "values": {"surface_energy_J_per_m2": 1.13, "ionisation_energy_eV": 7.24, "electron_affinity_eV": 4.96, "ionisation_energy_hse06_eV": 8.22, "electron_affinity_hse06_eV": 4.65, "gap_at_face_eV": 1.24, "filled_surface_states_above_valence_top_eV": 0.65, "empty_surface_states_below_conduction_bottom_eV": 0.39, "tensile_surface_stress_averaged_over_directions_N_per_m": 0.8, "outer_atoms_move_out_from_slab_middle_A": {"O": {"least": -0.05, "greatest": 0.07}}, "moment_within_spheres_of_topmost_atoms_μB": {"Cr": 2.35}, "their_moment_within_spheres_in_the_crystal_μB": {"Cr": 2.42}}, "structure": {"cell": {"a": 4.631, "c": 9.005}, "sites": [["Cr", "2a", 0, 0, 0], ["Ti", "2a", 0, 0, 0.3313], ["Ta", "2a", 0, 0, 0.667], ["O", "4c", 0.1951, 0.1951, 0.4992], ["O", "4c", 0.1949, 0.1949, 0.1687], ["O", "4c", 0.1985, 0.1985, 0.8316]], "relaxed_in": "r²SCAN+U (U = 1 eV on Cr and 1.4 eV on Ti)", "starting_structure": "a calculated one from the Materials Project", "slab": {"atoms": 216, "thickness_A": 19.6, "surface_cell": {"a": 9.01, "b": 13.1, "gamma": 90.0}}}, "ground_state": {"method": "r²SCAN+U", "program": "dft", "energy_above_hull_meV_per_atom": 0, "magnetic_order": "antiferromagnetic"}, "notes_on_the_results": {"notes": ["Those differ slightly, which adds to the error of any difference between the runs, and can by itself fail a check.", "The surface stress isn't converged with thickness: a thinner slab gives 1.3 N/m."]}, "run_times": {"this_property": ["The learned potential PET-OMat, first guess at the structure, which DFT may not use (36 atoms): 11 s on 4 vCPUs (Intel Xeon).", "The learned potential PET-OMat, screening and relaxations of candidate slabs, 5 runs: from 12 s (at most 96 atoms) to 10 min (at most 200 atoms, 8 faces) on 16 vCPUs (AMD EPYC), summing to 17 min.", "r²SCAN+U relaxation in a fixed cell, 4 runs (spin-polarised, cell with vacuum): from 1.9 min (72 atoms, 8 k-points, 8 steps) to 9.6 min (216 atoms, 4 k-points, 8 steps) on 16 vCPUs (AMD EPYC), summing to 19 min.", "r²SCAN+U single point, 9 runs (spin-polarised): from 18 s (36 atoms, 36 k-points) to 7.3 min (216 atoms, 6 k-points, cell with vacuum) on 16 vCPUs (AMD EPYC), summing to 19 min.", "r²SCAN+U single point with band energies, 3 runs (spin-polarised): from 19 s (36 atoms, 45 k-points, bands at 1 k-point) to 19 min (216 atoms, 6 k-points, bands at 14 k-points, cell with vacuum) on 16 vCPUs (AMD EPYC), summing to 28 min.", "HSE06 single point with band energies (36 atoms, 45 k-points, bands at 6 k-points, spin-polarised): 2.1 min on 32 vCPUs (AMD EPYC).", "HSE06 single point, 2 runs (spin-polarised, cell with vacuum): 4.5 min (72 atoms, 6 k-points) and 7.8 min (144 atoms, 2 k-points) on 16 vCPUs (AMD EPYC).", "r²SCAN+U single point (180 atoms, 6 k-points, spin-polarised, cell with vacuum): 48 min on 32 vCPUs (AMD EPYC).", "r²SCAN+U single point, out of memory (180 atoms, 36 k-points, spin-polarised, cell with vacuum): 1.9 min on 32 vCPUs (Intel Xeon).", "Together these used 53 vCPU-hours.", "These runs were for 3 cuts of its faces together."]}}